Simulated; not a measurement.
{"what": "The passage of one B atom through monolayer 1H-WS₂ with no defect.", "series": ["Non-metal atoms through monolayer 1H-WS₂ with no defect (the atom changes)", "B atoms through openings in monolayer 1H-WS₂ (the opening changes)", "B atoms through sheets with no defect (the sheet changes)"], "method": "Plane-wave PAW DFT in VASP 6.6.1, with Gaussian smearing of 0.01 eV, and a correction of the energy for the cell's dipole. Structures, and every value that names no other method, are from r²SCAN+rVV10 on Γ alone, at its own lattice constant. Structures, paths and vibrations are on quicker settings (450 eV, coarser grids and softer datasets), and the values under energies are single points at 500 eV. At each minimum and top the next lower total moment was tried too. So was the next higher, if the free guest and the empty sheet have that much, if moments were opposed, or if the gap for turning a spin was under 1.2 eV. Where a low-lying state had two or more unpaired electrons on separate atoms, one start with those opposed was tried as well. The values of HSE06+D3(BJ), rev-vdW-DF2, RPBE+D3(0) are single points at those structures, from r²SCAN+rVV10's lowest spin state and any of another total within 0.4 eV, and not their own minima or saddles. D3 is added by the library dftd3, with no three-body term. Each value under energies includes the change that r²SCAN+rVV10 gave on a shifted 2×2 k-mesh. The periodic cell is neutral, with one guest, and the sheet free-standing, with no substrate or field. Spin is collinear, with no spin–orbit coupling. Energies are static, with no zero-point or thermal terms, except where they say so.", "search": "The learned potential PET-MAD-S 1.6 proposed the structures: it dropped the atom on up to ten spots of each face (or of one, where they're alike) and put it at 16 random places in the sheet, all within 2.4 Å of the cell's middle, and relaxed 8 ways through, of which 2 had their minima relaxed in DFT. The minima and tops given here were then relaxed in r²SCAN+rVV10, with every atom free and the cell fixed, by our own optimiser. A hop's images were roughly relaxed across it, each with a spring to its proposed place, and its saddle was then converged with no spring. A saddle's order was tested only in the guest's own vibrations. The atom was also dropped on any of the usual sites that those lacked in r²SCAN+rVV10 itself, and straight over the potential's best landing if that lay within the sheet and no other drop had reached it. The path is the lowest over all those hops, which may be joined through copies by symmetry. Hops that looked far lower than the highest weren't climbed. No path was tried on which the atom stays behind in place of one of the sheet's, or carries one away, so a lower route may exist.", "lab_check": "This kind missed its only measured barrier: r²SCAN+rVV10 gives 4.2 eV for H through flat graphene, four times the 1.0 eV that one lab infers for it (Sun et al., arXiv:1912.09220), perhaps of another process. H's binding to graphene is within 3% of a value inferred from its lifetime on graphite, and Si's bond in graphene's vacancy within 4% of its imaged length. Six of seven observed sites or moments are right. The exception is H on h-BN, which is seen on B in a thin film, and here rests unbonded. Nothing is checked for the chalcogenides, or for a barrier at a defect.", "known_errors": "The search can miss a lower path or minimum. Two random cases that were searched again, harder and from another seed, gave the same within 1 meV, which is too few to say how often. The cell's size is still untested for atoms. The other functionals are at the main one's lattice constant, so part of their spread is strain. In graphene and h-BN, RPBE gains about 0.8 eV for each Å by which the sheet's bonds lengthen in all, which can be most of a low barrier, and rev-vdW-DF2 a third of that. ", "definitions": "A minimum counts if the guest has pulled none of the sheet's atoms from its place, or else only where no other was found. A landing is the lowest such one that an atom dropped from that side relaxed into, which can lie within the sheet, or any lower one on the paths at over 2.1 Å from the middle on that side, if the way from there has the same top. A barrier is the path's top over that landing, so it leaves out the energy to get away again afterwards. The binding energy is the free atom's and the empty sheet's, less that of the deepest minimum that counts, which needn't lie on the path. A height is over the sheet's middle plane, as that lies about the atom.", "empty_sheet": {"cell": "W27S54", "lattice_constant_A": 3.175, "faces_are_alike": true, "widest_straight_channel_radius_to_the_nuclei_A": 1.83, "cell_moment_muB": 0, "gap_between_the_cells_levels_at_Γ_eV": {"r²SCAN+rVV10": 1.95, "HSE06+D3(BJ)": 2.32}}, "free_atom_moment_muB": {"r²SCAN+rVV10": 1.0, "HSE06+D3(BJ)": 1.0, "rev-vdW-DF2": 1.0, "RPBE+D3(0)": 1.0}, "outcome": "In r²SCAN+rVV10 the top lies 1.6 eV under the free atom, so the barrier and any rate are only those of moving between two bound sites, and not of getting free.", "energies": {"barrier_from_above_eV": {"r²SCAN+rVV10": 0.49, "HSE06+D3(BJ)": 0.33, "rev-vdW-DF2": 0.41, "RPBE+D3(0)": 0.56}, "binding_energy_eV": {"r²SCAN+rVV10": 2.06, "HSE06+D3(BJ)": 2.16, "rev-vdW-DF2": 2.03, "RPBE+D3(0)": 2.03}, "top_over_the_free_atom_eV": {"r²SCAN+rVV10": -1.57, "HSE06+D3(BJ)": -1.82, "rev-vdW-DF2": -1.63, "RPBE+D3(0)": -1.46}}, "agreement": {"barrier_from_above": "The 4 functionals span 0.23 eV (47% of r²SCAN+rVV10's value), and agree on the sign.", "binding_energy": "The 4 functionals span 0.13 eV (6% of r²SCAN+rVV10's value), and agree on the sign.", "top_over_the_free_atom": "The 4 functionals span 0.36 eV (23% of r²SCAN+rVV10's value), and agree on the sign."}, "the_guest's_vibrations_per_cm": {"about": "Harmonic, and negative where imaginary. The sheet is held still, so the top's lowest, which is taken as the one along the path, can be real. Those under about 100, or 200 for H, are within the noise.", "at_the_landing_from_above": [440, 714, 755], "at_the_top": [424, 684, 821]}, "what_zero_point_energy_would_add_to_the_barrier_eV": -0.03, "rates": {"about": "Passages a second of an atom at the upper landing, by harmonic transition-state theory with no tunnelling: the prefactor times exp(−barrier/kT). The prefactor has only the guest's own vibrations and zero-point energy, with the sheet held still and soft or imaginary modes taken as at least 50 cm⁻¹, so it's rough, by a factor of ten or more. It leaves out getting away on the far side, and the atom's leaving, pairing or etching the sheet by easier ways.", "at_25_C": {"log10_of_the_prefactor_per_s": 13.2, "log10_of_the_rate_per_s": {"r²SCAN+rVV10": 4.9, "HSE06+D3(BJ)": 7.6, "rev-vdW-DF2": 6.2, "RPBE+D3(0)": 3.7}, "spread_in_decades": 3.9}, "at_400_C": {"log10_of_the_prefactor_per_s": 13.1, "log10_of_the_rate_per_s": {"r²SCAN+rVV10": 9.4, "HSE06+D3(BJ)": 10.6, "rev-vdW-DF2": 10.0, "RPBE+D3(0)": 8.9}, "spread_in_decades": 1.7}}, "landing_from_above": {"height_A": 1.62, "nearest_neighbours_A": {"S": [1.84, 1.85, 1.95], "W": [2.1]}, "moment_in_the_guest's_paw_sphere_muB": 0.02, "guest_bader_charge_e": 1.1, "largest_move_of_a_sheet_atom_A": 0.5, "sheet_bonds_opened": ["S–W from 2.41 to 3.04 Å", "S–W from 2.41 to 3.06 Å"], "cell_moment_muB": {"r²SCAN+rVV10": 1.0, "HSE06+D3(BJ)": 1.0, "rev-vdW-DF2": 1.0, "RPBE+D3(0)": 1.0}, "gap_between_the_cells_levels_at_Γ_eV": {"r²SCAN+rVV10": 0.9, "HSE06+D3(BJ)": 1.48}}, "top_of_the_path": {"height_A": 0.75, "nearest_neighbours_A": {"S": [1.84, 1.87], "W": [2.05, 2.26, 2.32]}, "moment_in_the_guest's_paw_sphere_muB": 0.0, "guest_bader_charge_e": 0.49, "largest_move_of_a_sheet_atom_A": 0.45, "sheet_bonds_opened": ["S–W from 2.41 to 2.94 Å"], "cell_moment_muB": {"r²SCAN+rVV10": 1.0, "HSE06+D3(BJ)": 1.0, "rev-vdW-DF2": 1.0, "RPBE+D3(0)": 1.0}, "gap_between_the_cells_levels_at_Γ_eV": {"r²SCAN+rVV10": 0.41, "HSE06+D3(BJ)": 0.82}, "energy_of_deforming_the_sheet_alone_eV": 2.69}, "lower_minimum_with_an_atom_of_the_sheet_out_of_its_place": {"under_the_deepest_that_counts_on_the_quicker_settings_eV": 1.25, "height_A": 1.36, "from_the_axis_A": 1.56, "nearest_neighbours_A": {"S": [1.69], "W": [2.22, 2.22, 2.38]}, "sheet_bonds_opened": ["S–W from 2.41 to 3.60 Å", "S–W from 2.41 to 3.60 Å"]}, "path": {"about": "From above to below, in r²SCAN+rVV10 on the quicker settings and the coarser mesh. Energies count from the landing from above, and the images' include the smearing's entropy. Images are only roughly relaxed, on springs, and can lie a few per cent over a saddle. Of two humps in a hop that mirror each other only one was climbed.", "steps": [{"minimum_eV": 0.0, "height_A": 1.62, "nearest_neighbours_A": {"S": [1.84, 1.85, 1.95], "W": [2.1]}}, {"hop": "climbed", "top_eV": "at one of its ends", "images_height_A": [1.62, 1.67, 1.73, 1.77, 1.83], "images_eV": [0.0, 0.0, 0.02, 0.03, 0.01], "images_cell_moment_muB": [1.0, 1.0, 1.0, 1.0, 1.0]}, {"minimum_eV": 0.01, "height_A": 1.83, "nearest_neighbours_A": {"S": [1.82, 1.89, 1.89], "W": [2.13]}}, {"hop": "a copy of another by symmetry", "top_eV": 0.37, "images_height_A": [1.83, 1.6, 1.46, 1.23, 0.95, 0.75, 0.42], "images_eV": [0.01, 0.02, 0.15, 0.12, 0.11, 0.37, 0.09], "images_cell_moment_muB": [1.0, 1.0, 1.0, 1.0, 1.0, 1.0, 1.0]}, {"minimum_eV": 0.09, "height_A": 0.42, "nearest_neighbours_A": {"S": [2.01, 2.02], "W": [2.02, 2.17, 2.18]}}, {"hop": "climbed", "top_eV": 0.11, "images_height_A": [0.42, 0.27, 0.18, 0.07, 0.0], "images_eV": [0.09, 0.1, 0.11, 0.1, 0.09], "images_cell_moment_muB": [1.0, 1.0, 1.0, 1.0, 1.0]}, {"minimum_eV": 0.09, "height_A": 0.0, "nearest_neighbours_A": {"W": [2.03, 2.04, 2.23], "S": [2.07, 2.08]}}, {"hop": "a copy of another by symmetry", "top_eV": 0.11, "images_height_A": [-0.0, -0.07, -0.18, -0.27, -0.42], "images_eV": [0.09, 0.1, 0.11, 0.1, 0.09], "images_cell_moment_muB": [1.0, 1.0, 1.0, 1.0, 1.0]}, {"minimum_eV": 0.09, "height_A": -0.42, "nearest_neighbours_A": {"S": [2.01, 2.02], "W": [2.02, 2.17, 2.18]}}, {"hop": "climbed", "top_eV": 0.37, "images_height_A": [-0.42, -0.75, -0.95, -1.23, -1.46, -1.6, -1.83], "images_eV": [0.09, 0.37, 0.11, 0.12, 0.15, 0.02, 0.01], "images_cell_moment_muB": [1.0, 1.0, 1.0, 1.0, 1.0, 1.0, 1.0]}, {"minimum_eV": 0.01, "height_A": -1.83, "nearest_neighbours_A": {"S": [1.82, 1.89, 1.89], "W": [2.13]}}, {"hop": "a copy of another by symmetry", "top_eV": "at one of its ends", "images_height_A": [-1.83, -1.77, -1.73, -1.67, -1.62], "images_eV": [0.01, 0.03, 0.02, 0.0, 0.0], "images_cell_moment_muB": [1.0, 1.0, 1.0, 1.0, 1.0]}, {"minimum_eV": 0.0, "height_A": -1.62, "nearest_neighbours_A": {"S": [1.84, 1.85, 1.95], "W": [2.1]}}], "higher_paths_tops_eV": [1.6]}, "structures": {"about": "Cartesian positions in Å, from r²SCAN+rVV10, of the guest and then of 24 of the sheet's atoms about its way.", "cell": [[14.286, 8.248, 0.0], [-14.286, 8.248, 0.0], [0.0, 0.0, 17.0]], "empty": ["W 3.17 1.83 0.00", "W 0.00 1.83 0.00", "S 1.59 0.92 1.56", "S 1.59 0.92 -1.56", "S 0.00 3.67 1.56", "S 0.00 3.67 -1.56", "W -3.17 -3.67 0.00", "S -1.59 -4.58 1.56", "S -1.59 -4.58 -1.56", "W 0.00 -3.67 0.00", "W -1.59 -0.92 0.00", "S 0.00 -1.83 1.56", "S 0.00 -1.83 -1.56", "W 1.59 -0.92 0.00", "S 3.17 -1.83 1.56", "S 3.17 -1.83 -1.56", "W -4.76 -0.92 0.00", "S -3.17 -1.83 1.56", "S -3.17 -1.83 -1.56", "S -4.76 0.92 1.56", "S -4.76 0.92 -1.56", "W -3.17 1.83 0.00", "S -1.59 0.92 1.56", "S -1.59 0.92 -1.56"], "landing_from_above": ["B -1.59 -1.14 1.59", "W 3.18 1.84 -0.01", "W 0.02 1.83 -0.08", "S 1.57 0.92 1.53", "S 1.62 0.91 -1.59", "S 0.00 3.63 1.52", "S 0.02 3.71 -1.59", "W -3.17 -3.67 0.02", "S -1.59 -4.59 1.58", "S -1.59 -4.59 -1.53", "W -0.01 -3.67 0.02", "W -1.58 -0.81 -0.49", "S 0.07 -1.90 1.81", "S 0.09 -1.91 -1.66", "W 1.56 -0.92 -0.01", "S 3.15 -1.82 1.57", "S 3.18 -1.83 -1.55", "W -4.74 -0.92 -0.01", "S -3.26 -1.90 1.83", "S -3.26 -1.91 -1.66", "S -4.75 0.92 1.53", "S -4.79 0.91 -1.59", "W -3.20 1.83 -0.08", "S -1.59 0.81 1.42", "S -1.59 1.14 -1.78"], "top_of_the_path": ["B -0.33 -0.28 0.81", "W 3.25 1.87 0.02", "W 0.11 1.88 0.10", "S 1.78 1.02 1.67", "S 1.64 0.94 -1.49", "S 0.03 3.71 1.62", "S 0.02 3.64 -1.53", "W -3.25 -3.67 -0.06", "S -1.64 -4.55 1.56", "S -1.56 -4.56 -1.54", "W -0.01 -3.63 0.06", "W -2.01 -1.07 -0.07", "S 0.19 -1.79 1.75", "S -0.02 -1.77 -1.41", "W 1.74 -0.86 0.11", "S 3.31 -1.84 1.62", "S 3.19 -1.81 -1.54", "W -4.86 -0.96 -0.08", "S -3.39 -1.92 1.59", "S -3.37 -1.94 -1.78", "S -4.79 0.87 1.52", "S -4.77 0.93 -1.59", "W -3.17 1.79 0.00", "S -1.56 0.85 1.65", "S -1.55 0.90 -1.49"]}, "run_times": ["r²SCAN+rVV10 relaxations of the perfect sheet's unit in VASP, at eight lattice constants (3 atoms): 508 s on 32 vCPUs (AMD EPYC).", "r²SCAN+rVV10 relaxation in VASP, with any trials of other spin states, 11 runs (81 to 82 atoms): 286 to 15,924 s each on 32 vCPUs (AMD EPYC, Intel Xeon).", "a search for resting places and paths, by the learned potential PET-MAD-S 1.6 (82 atoms): 787 s on 8 vCPUs (AMD EPYC).", "r²SCAN+rVV10 relaxation of one image across its path, in VASP, 29 runs (82 atoms): 1,440 to 7,990 s each on 16 vCPUs (AMD EPYC, Intel Xeon).", "r²SCAN+rVV10 search for a saddle in VASP, which didn't settle, 2 runs (82 atoms): 7,937 to 12,845 s each on 32 vCPUs (AMD EPYC).", "r²SCAN+rVV10 search for the lowest crossing of two spin states, in VASP (82 atoms): 2,443 s on 32 vCPUs (AMD EPYC).", "r²SCAN+rVV10 search for a saddle in VASP, with the guest's vibrations and any trials of other spin states there, 4 runs (82 atoms): 2,679 to 3,721 s each on 32 vCPUs (AMD EPYC).", "single points in VASP, with any trials of other spin states, by r²SCAN+rVV10, rev-vdW-DF2, RPBE+D3(0), 3 runs (81 to 82 atoms): 3,449 to 9,664 s each on 16 vCPUs (AMD EPYC, Intel Xeon).", "single points in VASP, with any trials of other spin states, by r²SCAN+rVV10, HSE06+D3(BJ), 3 runs (81 to 82 atoms): 1,791 to 5,169 s each on 32 vCPUs (AMD EPYC, Intel Xeon).", "single points in VASP, with any trials of other spin states, by r²SCAN+rVV10 (81 atoms): 3,550 s on 16 vCPUs (AMD EPYC).", "the guest's vibrations by finite differences, in r²SCAN+rVV10, in VASP (82 atoms): 2,040 s on 16 vCPUs (Intel Xeon).", "single points in VASP, with any trials of other spin states, by r²SCAN+rVV10, rev-vdW-DF2, RPBE+D3(0) (1 atoms): 650 s on 8 vCPUs (AMD EPYC).", "single points in VASP, with any trials of other spin states, by r²SCAN+rVV10, HSE06+D3(BJ) (1 atoms): 384 s on 8 vCPUs (AMD EPYC).", "single points in VASP, with any trials of other spin states, by r²SCAN+rVV10 (1 atoms): 112 s on 8 vCPUs (AMD EPYC)."]}